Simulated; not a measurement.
{"formula": "K3Cr(CN)6", "space_group": "P2_1/c", "property": "magnetic ground state among collinear orders", "method": {"name": "r²SCAN", "program": "dft", "known_error": "On insulators without a U in our tests, it told rightly whether a magnet has a net moment or is an antiferromagnet in 124 of 135, missed measured ordered moments by 0.4 μB on average, and gave an order to 9 of 22 that really have none. Its competing phases and elements may have used any of our builds. Put on one zero, their energies agreed within 0.13 meV per atom in nine of ten, but about one magnetic run in fifty ended in another state."}, "notes": ["The moments are spins alone, and a site's is that within a sphere whose radius is about 0.4 of its atom's shortest bond.", "A label such as N3 counts that element's sites, in the structure's order."], "caution": "Some of these results are doubtful; see the notes after them.", "values": {"magnetic_order": "ferromagnetic", "kind_of_order_is_decided_in_this_method": false, "net_moment_μB_per_formula_unit": 3.0, "magnetisation_T": 0.11, "site_moments_μB": {"Cr": 2.25, "N3": 0.04, "N1": 0.03, "N2": 0.03, "N5": 0.03, "N6": 0.03, "N4": 0.04}, "list_of_orders": [{"order": "spins opposed in half of the Cr–Cr pairs at 6.78 Å, all at 6.97 Å and all at 7.32 Å", "energy_meV_per_magnetic_atom": -0.1}, {"order": "spins opposed in half of the Cr–Cr pairs at 6.78 Å, none at 6.97 Å and all at 7.32 Å", "energy_meV_per_magnetic_atom": -0.1}, {"order": "spins opposed in half of the Cr–Cr pairs at 6.78 Å, none at 6.97 Å and none at 7.32 Å", "energy_meV_per_magnetic_atom": -0.1}, {"order": "spins opposed in half of the Cr–Cr pairs at 6.78 Å, all at 6.97 Å and none at 7.32 Å", "energy_meV_per_magnetic_atom": -0.1}, {"order": "spins opposed in all of the Cr–Cr pairs at 6.78 Å, none at 6.97 Å and none at 7.32 Å", "energy_meV_per_magnetic_atom": 0.0}, {"order": "parallel spins", "energy_meV_per_magnetic_atom": 0}]}, "structure": {"cell": {"a": 8.455, "b": 13.637, "c": 13.535, "beta": 128.56}, "sites": [["K", "4e", 0.107, 0.2394, 0.4799], ["K", "4e", 0.1458, 0.0025, 0.7717], ["K", "4e", 0.3341, 0.5009, 0.7101], ["Cr", "4e", 0.3951, 0.7434, 0.019], ["C", "4e", 0.167, 0.6599, 0.4639], ["C", "4e", 0.22, 0.6815, 0.8422], ["C", "4e", 0.2859, 0.6491, 0.0817], ["C", "4e", 0.373, 0.1473, 0.4188], ["C", "4e", 0.4344, 0.1893, 0.8082], ["C", "4e", 0.4868, 0.1562, 0.033], ["N", "4e", 0.0392, 0.6055, 0.4365], ["N", "4e", 0.1202, 0.6461, 0.7421], ["N", "4e", 0.2261, 0.6001, 0.1225], ["N", "4e", 0.2363, 0.0954, 0.3796], ["N", "4e", 0.3414, 0.146, 0.7134], ["N", "4e", 0.4156, 0.0979, 0.0577]], "relaxed_in": "r²SCAN", "starting_structure": "a measured one from the Crystallography Open Database"}, "ground_state": {"method": "r²SCAN", "program": "dft", "energy_above_hull_meV_per_atom": 158}, "notes_on_the_results": {"notes": ["By their coarse meshes of k-points, the list's energies can be several meV off.", "The lowest orders that were compared lie within 1 meV per magnetic atom of each other, so in this method the crystal would order only below about 10 K, if at all, unless other pairs of spins couple more strongly.", "The crystal's relaxation began in space group P-1 with 64 atoms in the primitive cell, and ended within 0.03 Å of the higher symmetry of space group P2_1/c.", "The magnetic order is undecided, since the lowest states are too close to rank with confidence. One of them has opposed spins and no net moment, and the values are for another.", "No state is clearly lower than this one, of those found from 14 collinear starts. The list's distances and energies, per Cr, are from rougher runs with fewer k-points, on the structure relaxed from parallel spins. With the two compared states relaxed and with the full k-points, the best other state lies 0.1 meV per Cr lower. That is so slight that parallel spins are shown by convention. In the rougher runs, an opposed order at 0.0 meV per Cr has a gap in r²SCAN that is 0.15 eV wider than parallel spins'. The list leaves out further states, from 0.0 up.", "Without a U, the gap in r²SCAN of a compound with moments on an open d shell can be several times too narrow."]}}